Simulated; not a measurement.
{"formula": "Zn3Al", "space_group": "Pmmm", "property": "relaxed structure and formation energy", "method": {"name": "r²SCAN", "program": "dft", "known_error": "On alloys and other crystals with few anions or none in our tests, it missed measured formation enthalpies by 0.05 eV per atom and volumes by 1.5% on average. Its competing phases and elements may have used any of our builds. Put on one zero, their energies agreed within 0.13 meV per atom in nine of ten, but about one magnetic run in fifty ended in another state."}, "notes": ["A learned potential took the relaxation's first steps, and DFT finished it. No distortion of lower symmetry was looked for, except any that an order of spins or orbitals brings, so the crystal may be unstable against one.", "The hull is built from a list of measured and predicted phases of these elements, in the same method. Most of those were relaxed by a learned potential and then loosely by DFT, which in a few left the potential's cell as it was.", "The states at the Fermi level are averaged over about 0.1 eV.", "A label such as Zn1 counts that element's sites, in the structure's order.", "The formation energy is relative to hcp Zn and fcc Al."], "structure": {"cell": {"a": 2.788, "b": 3.892, "c": 5.479}, "sites": [["Zn", "1a", 0, 0, 0], ["Zn", "2t", 0.5, 0.5, 0.2474], ["Al", "1c", 0, 0, 0.5]], "relaxed_in": "r²SCAN", "before_relaxation": {"source": "a calculated one from the Alexandria database", "space_group": "Pmmm", "cell": {"a": 2.843, "b": 3.917, "c": 5.588}, "sites": [["Zn", "1a", 0, 0, 0], ["Zn", "2t", 0.5, 0.5, 0.2468], ["Al", "1c", 0, 0, 0.5]]}}, "values": {"formation_energy_eV_per_atom": 0.037, "energy_above_hull_meV_per_atom": 37, "cohesive_energy_eV_per_atom": 1.96, "band_gap_eV": 0.0, "states_at_fermi_level_per_eV_per_atom": 0.27, "unenhanced_sommerfeld_coefficient_mJ_per_K2_per_mol_of_atoms": 0.65, "density_g_per_cm3": 6.23, "volume_Å3_per_atom": 14.86, "magnetic_order": "none", "dimensions_of_bonding": 3, "is_polar": false, "nearest_neighbours_Å": {"Zn–Zn": 2.71, "Zn–Al": 2.74}, "neighbours": {"Zn1": "2 Al at 2.74 Å and 10 Zn (8 at 2.75 and 2 at 2.79 Å) [cuboctahedron]", "Zn2": "8 Zn at 2.71 to 2.79 Å and 4 Al at 2.76 Å [cuboctahedron]", "Al": "10 Zn (2 at 2.74 and 8 at 2.76 Å) and 2 Al at 2.79 Å [cuboctahedron]"}, "lowest_mixture_of_other_formulas": [{"formula": "Zn", "share_of_atoms": 0.75}, {"formula": "Al", "share_of_atoms": 0.25}], "energy_above_that_mixture_meV_per_atom": 37}, "notes_on_the_results": {"notes": ["Another structure of this formula, one from Alexandria in space group C2/m, is level with the crystal, and has nearly the same volume.", "No lower state came from starting with parallel spins."]}, "run_times": {"relaxation_and_ground_state": ["The learned potential PET-MAD, first guess at the structure, which DFT may not use (4 atoms): 9 s on 4 vCPUs (Intel Xeon).", "r²SCAN single point, 4 runs (4 atoms): from 5 s (144 k-points, spin-polarised) to 9 s (540 k-points, spin-polarised, light settings) on 4 vCPUs (AMD EPYC), summing to 29 s.", "r²SCAN relaxation (4 atoms, 630 k-points, 13 steps): 20 s on 4 vCPUs (AMD EPYC).", "r²SCAN relaxation (4 atoms, 3,456 k-points, 8 steps): 18 s on 16 vCPUs (AMD EPYC).", "r²SCAN single point with band energies (4 atoms, 700 k-points, bands at 551 k-points): 14 s on 4 vCPUs (AMD EPYC).", "Together these used 9.6 vCPU-minutes."]}}